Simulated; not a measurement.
{"step": "CH3OH* → CH3O* + H*", "face": "CoSi₂(110)", "about": "Part of a network of reactions for the thermal atomic layer deposition of CoSi2 on itself. The slab was cut from the crystal at rev-vdW-DF2's lattice (a = 5.349 Å), and is 7.6 Å thick, with its lowest 60% of atoms held and Co and Si outermost. In rev-vdW-DF2 its surface energy is 16% above that of the lowest face that was tried, (111), at chemical potentials midway between those of the film's equilibria with its two neighbouring solids. In rev-vdW-DF2's tests of this slab with Cl, CO and an adatom, a finer k-mesh than the energies' moved an energy of adsorption by up to 0.03 eV (1.8%), a wider cell (where the site was the same) by 0.02 eV (1.3%), and more held layers by 0.03 eV (1.8%), where the percentages are of those energies' mean size.", "method": "Plane-wave PAW DFT in our DFT code. rev-vdW-DF2 made the structures and vibrations, from starts that learned potentials proposed, and r²SCAN+rVV10, optB88-vdW and RPBE are single points on those structures. optB88-vdW is close kin to rev-vdW-DF2, so their agreement shows little, and RPBE has no dispersion, so it binds large fragments too weakly. A star marks what is adsorbed. Each fragment is alone in its cell on a clean face, where a film that grows is crowded and rough. Energies are electronic, with no zero-point energy unless they say so. The slab is Co30Si60, with its lowest 54 atoms held, in a cell of 1.21 nm² by 25 Å, with a dipole correction. Its k-mesh is 2×2 shifted for structures and 3×3 shifted for energies, which are extrapolated from a Gaussian smearing of 0.2 eV. Each energy had a search for lower electronic states. rev-vdW-DF2's also tested for a magnet, and the other methods have spin only where it found one. Wavenumbers are with the slab held still, so by the reduced mass the stretch of a bond to one of its atoms is too low, by up to about half where that atom is much the lighter. Reactants and products are each at their lowest found, and apart, from runs that aren't among those timed here. Free molecules and solids were relaxed in rev-vdW-DF2 too, in cells and meshes of their own, and each method has one cutoff for them and the slab. Atoms count as bonded within 1.22 times the sum of their covalent radii plus 0.1 Å, and hollows of different stacking aren't told apart.", "search": "The learned potential PET-MAD began 18 scans and 40 guesses with the bonds half made, and refined the lowest, which it also tried at 24 other places. Another learned potential climbed from 32 copies of the lowest tops. DFT tried 3 of the lowest paths, and a lower one may exist. Moves between sites and conformers are taken to be faster than the step. One calculator jumped between all these structures, which is the likely cause of any warning on its trajectory's energy.", "known_errors": ["Against 15 barriers of small molecules on Ru, Rh, Ir and NiAl, derived from measurements (three are those of functionals that match molecular beams, one of them RPBE), the mean absolute error was 0.41 eV (46% of the mean size) in rev-vdW-DF2, 0.50 (55%) in r²SCAN+rVV10, 0.35 (39%) in optB88-vdW and 0.16 (18%) in RPBE. On average rev-vdW-DF2 put the 7 from the gas 0.56 eV (77%) too low, the 5 splittings on the surface 0.29 eV (31%) too low and the 3 recombinations 0.28 eV (22%) too high. In rev-vdW-DF2, 29 differences between them of over 0.2 eV (0.87 on average) were 58% off, and 86% had the right sign. So rev-vdW-DF2 missed our pass mark (0.2 eV and 25%, with differences under 50% off and 85% right in sign). RPBE met it. Trends between faces are barely tested. No measured case had a halogen, a precursor or a large ligand, or was on Mo or a silicide.", "A random 162 steps were searched again on PET-MAD alone, about three times as hard and from another seed. In rev-vdW-DF2 its top was over 0.1 eV lower (about 14% of a typical barrier) in 24, and that much higher in 11. Only 10 of the lower ones were converged saddles that lead to the products, and those were at most 0.5 eV lower.", "As a test of the program alone, VASP made r²SCAN+rVV10 single points on the same structures for 1099 steps of smaller fragments without spin. Its barriers differed from our DFT code's by a mean 0.004 eV (0.6% of their mean size), and by at most 0.03."], "outcome": "The top is a saddle that was converged on DFT's forces, with a negative curvature along its mode. DFT relaxations from its two sides gave the structures before and after it. Those could stop at 0.05 eV/Å, so either may be a shelf and no true minimum.", "top_above_the_reactants_eV": {"rev-vdW-DF2": 0.45, "r²SCAN+rVV10": 0.51, "optB88-vdW": 0.48, "RPBE": 0.61, "range": "0.16 eV, 31% of their mean size (0.06 eV without RPBE)"}, "top_above_the_free_molecule_eV": {"rev-vdW-DF2": -0.22, "r²SCAN+rVV10": -0.28, "optB88-vdW": -0.24, "RPBE": 0.43, "range": "0.71 eV, 243% of their mean size (0.06 eV without RPBE)", "signs": "differ, but only by RPBE's"}, "reaction_energy_eV": {"rev-vdW-DF2": -0.94, "r²SCAN+rVV10": -1.06, "optB88-vdW": -0.94, "RPBE": -0.69, "range": "0.37 eV, 41% of their mean size (0.12 eV without RPBE)", "signs": "agree"}, "rates": {"about": "By transition-state theory, at kT/h over the highest in free energy of the top and the two sides, with no tunnelling, diffusion or count of equivalent paths. Where two fragments meet, a constant is per site, and is to be multiplied by both coverages. The adsorbate's atoms vibrate harmonically on a rigid slab, with imaginary modes and those under 50 cm⁻¹ raised to that, which understates the entropy of what is loosely bound.", "°C": [200, 300, 400], "forward": {"rev-vdW-DF2_zero_point_change_to_the_top_eV": -0.2, "rev-vdW-DF2_prefactor_over_the_top_at_300_°C_per_s": "3.3e+12", "log10_rate_constant_per_s": {"rev-vdW-DF2": [9.8, 10.3, 10.7], "r²SCAN+rVV10": [9.2, 9.8, 10.2], "optB88-vdW": [9.4, 10.0, 10.4], "RPBE": [8.1, 8.9, 9.5], "range": [1.7, 1.4, 1.2], "range_without_RPBE": [0.6, 0.5, 0.5]}}, "backward": {"rev-vdW-DF2_zero_point_change_to_the_top_eV": -0.07, "rev-vdW-DF2_prefactor_over_the_top_at_300_°C_per_s": "7.6e+12", "log10_rate_constant_per_s": {"rev-vdW-DF2": [-1.2, 1.3, 3.1], "r²SCAN+rVV10": [-3.1, -0.3, 1.7], "optB88-vdW": [-1.5, 1.1, 2.9], "RPBE": [-0.2, 2.1, 3.8], "range": [2.9, 2.4, 2.1], "range_without_RPBE": [1.9, 1.6, 1.4]}}, "from_the_gas": {"about": "Of an ideal gas that is trapped at every collision, and then either leaves or takes this step, on 15 sites a nm².", "collisions_per_site_and_s_at_10_Pa": [14000.0, 13000.0, 12000.0], "log10_chance_per_collision": {"rev-vdW-DF2": [-0.3, -0.7, -0.9], "r²SCAN+rVV10": [-0.1, -0.3, -0.5], "optB88-vdW": [-0.2, -0.5, -0.8], "RPBE": [-6.9, -6.2, -5.7], "range": [6.8, 5.9, 5.2], "range_without_RPBE": [0.2, 0.4, 0.4]}}}, "in_rev-vdW-DF2": {"apart": {"CH3OH*": "O to 1 Co", "CH3O*": "O to 2 Si", "H*": "H to 1 Co and 1 Si"}, "along_the_path": {"before": {"eV_against_the_top_on_the_structures_mesh": -0.3, "parting_O5–H6_Å": 0.99, "bonded": "O to 1 Si"}, "top": {"eV_against_the_top_on_the_structures_mesh": 0.0, "parting_O5–H6_Å": 1.27, "bonded": "O to 1 Si"}, "after": {"eV_against_the_top_on_the_structures_mesh": -1.45, "parting_O5–H6_Å": 2.94, "bonded": "O to 2 Si; H to 1 Co and 1 Si"}}, "at_the_top": {"bonds_to_the_slab_Å": {"O5–Si(s)": [1.84]}, "own_bonds_Å": {"C1–H2": 1.1, "C1–H3": 1.1, "C1–H4": 1.1, "C1–O5": 1.45}, "bader_charge_e": -0.42, "bader_charges_e": {"C1": 0.43, "H2": 0.04, "H3": 0.04, "H4": 0.04, "O5": -1.21, "H6": 0.24}, "work_function_eV": {"clean": 5.09, "with_it": 4.53}, "largest_move_of_a_slab_atom_Å": 0.24, "wavenumbers_cm-1": "1229i 73 86 111 199 237 408 749 944 1052 1130 1186 1406 1432 1436 2943 3026 3051", "structure_Å": "C1 0.00 0.00 2.79; H2 1.01 0.43 2.89; H3 0.05 -1.09 2.91; H4 -0.68 0.44 3.53; O5 -0.55 0.28 1.48; H6 -0.54 1.50 1.10; Si(s) 0.32 -0.18 -0.08"}}, "notes": ["No barrier was sought between the gas and its adsorbed state."], "run_times": ["a search for a fragment's poses with the learned potential PET-MAD (96 atoms): 267 s on 16 vCPUs (AMD EPYC).", "a search for a step's saddles with the learned potential PET-MAD (96 atoms): 1,869 s on 16 vCPUs (AMD EPYC).", "rev-vdW-DF2 search for a saddle and its ends in our DFT code, with the learned potential PET-MAD choosing the steps (96 atoms): 3,279 s on 16 vCPUs (Intel Xeon).", "rev-vdW-DF2 relaxation of a slab in our DFT code (90 atoms): 25 s on 16 vCPUs (AMD EPYC).", "rev-vdW-DF2 single point on a slab in our DFT code, with a search for lower electronic states, 3 runs (90 to 96 atoms): 59 to 496 s each on 16 vCPUs (AMD EPYC, Intel Xeon).", "r²SCAN+rVV10 single point on a slab in our DFT code, with a search for lower electronic states, 2 runs (90 to 96 atoms): 132 to 417 s each on 16 vCPUs (AMD EPYC, Intel Xeon).", "optB88-vdW single point on a slab in our DFT code, with a search for lower electronic states, 2 runs (90 to 96 atoms): 74 to 154 s each on 16 vCPUs (AMD EPYC, Intel Xeon).", "RPBE single point on a slab in our DFT code, with a search for lower electronic states, 2 runs (90 to 96 atoms): 38 to 55 s each on 16 vCPUs (AMD EPYC).", "searches for saddles and their ends with a learned potential, and not DFT (96 atoms): 26 s on one shared H100.", "rev-vdW-DF2 force constants of an adsorbate by finite differences in our DFT code (96 atoms): 888 s on 16 vCPUs (Intel Xeon)."]}